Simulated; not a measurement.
{"formula": "SrNi(CN)4·5H2O", "space_group": "C2/m", "property": "surface energy and band edges", "of": {"face": "(0 0 1)", "terminations": ["O, with HO2 at 0.45 Å beneath it as cut", "2 H, with 2 O at 0.22 Å beneath it as cut"]}, "method": {"name": "r²SCAN+rVV10 on a slab", "program": "dft"}, "notes": ["The cut breaks 5.1 Sr–O (2.60 to 2.63 Å) bonds per nm², besides 2.6 H···O (1.99 Å) hydrogen bonds, for the two new faces together.", "The slab's two sides differ, so its energy and stress are their means, and any pair of numbers is in the order of the terminations.", "The slab is bare and stoichiometric. A learned potential (PET-OMat) chose its cut.", "The remaining notes are on the crystal's structure and ground state.", "The gap in r²SCAN+rVV10 is typically 20 to 30% too narrow, by our tests."], "caution": "Some of these results are doubtful; see the notes after them.", "structure": {"cell": {"a": 10.313, "b": 15.148, "c": 6.834, "beta": 97.14}, "sites": [["Sr", "4g", 0, 0.3716, 0], ["Ni", "2a", 0, 0, 0], ["Ni", "2c", 0, 0, 0.5], ["C", "4g", 0, 0.1208, 0], ["C", "4h", 0, 0.121, 0.5], ["C", "4i", 0.173, 0, 0.4742], ["C", "4i", 0.1732, 0, 0.9655], ["O", "4i", 0.4934, 0, 0.2514], ["O", "8j", 0.1534, 0.3193, 0.3156], ["O", "8j", 0.188, 0.3232, 0.8021], ["N", "4g", 0, 0.1975, 0], ["N", "4h", 0, 0.1978, 0.5], ["N", "4i", 0.2845, 0, 0.9508], ["N", "4i", 0.2849, 0, 0.4653], ["H", "4i", 0.4165, 0, 0.3229], ["H", "4i", 0.4297, 0, 0.6496], ["H", "8j", 0.1024, 0.2789, 0.3889], ["H", "8j", 0.1902, 0.3619, 0.4124], ["H", "8j", 0.2157, 0.2641, 0.7694], ["H", "8j", 0.2693, 0.3534, 0.8428]], "relaxed_in": "r²SCAN+rVV10", "starting_structure": "a measured one from the Crystallography Open Database", "slab": {"atoms": 150, "thickness_A": 20.3, "surface_cell": {"a": 9.16, "b": 9.16, "gamma": 111.5}}}, "values": {"mean_surface_energy_J_per_m2": null, "ionisation_energy_eV": null, "electron_affinity_eV": null}, "ground_state": {"method": "r²SCAN+rVV10", "program": "dft", "energy_above_hull_meV_per_atom": 178, "magnetic_order": "none"}, "notes_on_the_results": {"notes": ["As cut, the slab seems to have an electric field inside, from a polar cut or from charge that passes between its sides, and it wasn't relaxed. Another termination of this face needn't have one. Such a field tilts a slab's levels, and makes its energy depend on its thickness. So its figures are unreliable, and none is given as a value.", "The remaining notes are on the crystal's structure and ground state.", "Its volume ends 5% smaller than in the measured structure from which it began. The calculation leaves out thermal and zero-point expansion."], "on_the_method": {"known_error": "None applies, since it gives no value."}}, "run_times": {"this_property": ["The learned potential PET-OMat, first guess at the structure, which DFT may not use (50 atoms): 20 s on 4 vCPUs (AMD EPYC).", "The learned potential PET-OMat, screening and relaxations of candidate slabs, 6 runs: from 25 s (at most 128 atoms) to 32 min (at most 200 atoms, 1 face) on 16 vCPUs, summing to 83 min.", "r²SCAN+rVV10 relaxation in a fixed cell, 6 runs (cell with vacuum): from 46 s (100 atoms, 6 k-points, 9 steps) to 6.0 min (300 atoms, 4 k-points, 10 steps) on 16 vCPUs (AMD EPYC), summing to 15 min.", "r²SCAN+rVV10 single point, 17 runs: from 9 s (50 atoms, 24 k-points) to 3.3 min (150 atoms, 36 k-points, cell with vacuum) on 16 vCPUs, summing to 20 min.", "r²SCAN+rVV10 single point with band energies, 5 runs: from 5 s (50 atoms, 24 k-points, bands at 1 k-point) to 5.0 min (300 atoms, 6 k-points, bands at 14 k-points, cell with vacuum) on 16 vCPUs (AMD EPYC), summing to 11 min.", "HSE06 single point (50 atoms, 24 k-points): 22 s on 32 vCPUs (AMD EPYC).", "HSE06 single point, 2 runs (cell with vacuum): 80 s (100 atoms, 4 k-points) and 4.2 min (200 atoms, 2 k-points) on 16 vCPUs (AMD EPYC).", "Together these used 36 vCPU-hours.", "These runs were for 5 cuts of its faces together."]}}